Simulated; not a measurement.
{"step": "Ta(CH3)3(NH2)Cl2* → Ta(CH3)3(NH)Cl2* + H*", "face": "ε-TaN(10-11)", "about": "Part of a network of reactions for the thermal atomic layer deposition of TaN on itself. The slab was cut from the crystal at rev-vdW-DF2's lattice (a = 5.210, c = 2.913 Å), and is 9.2 Å thick, with its lowest 58% of atoms held and N outermost. In rev-vdW-DF2 it had the lowest surface energy of 12 endings with the film's own formula, of 4 low-index faces that aren't polar, each in its smallest cell. In rev-vdW-DF2's tests of this slab with Cl, CO and an adatom, a finer k-mesh than the energies' moved an energy of adsorption by up to 0.02 eV (0.7%), a wider cell (where the site was the same) by 0.006 eV (0.3%), and more held layers by 0.03 eV (1.1%), where the percentages are of those energies' mean size. Vibrations are taken on a rigid slab, so by the reduced mass the stretch of a bond to one of its N, other than H's, can be a quarter or more too low. The film is taken to be this form of the crystal, though it may grow in another, or be amorphous.", "method": "Plane-wave PAW DFT in our DFT code. rev-vdW-DF2 made the structures and vibrations, from starts that learned potentials proposed, and r²SCAN+rVV10, optB88-vdW and RPBE are single points on those structures. optB88-vdW is close kin to rev-vdW-DF2, so their agreement shows little, and RPBE has no dispersion, so it binds large fragments too weakly. A star marks what is adsorbed. Each fragment is alone in its cell on a clean face, where a film that grows is crowded and rough. Energies are electronic, with no zero-point energy unless they say so. The slab is Ta48N48, with its lowest 56 atoms held, in a cell of 1.12 nm² by 27.5 Å, with a dipole correction. Its k-mesh is 2×2 shifted for structures and 3×3 shifted for energies, which are extrapolated from a Gaussian smearing of 0.2 eV. Each energy had a search for lower electronic states. rev-vdW-DF2's also tested for a magnet, and the other methods have spin only where it found one. Wavenumbers are with the slab held still, so by the reduced mass the stretch of a bond to one of its atoms is too low, by up to about half where that atom is much the lighter. Reactants and products are each at their lowest found, and apart, from runs that aren't among those timed here. Atoms count as bonded within 1.22 times the sum of their covalent radii plus 0.1 Å, and hollows of different stacking aren't told apart.", "search": "The learned potential PET-MAD began 18 scans and 40 guesses with the bonds half made, and refined the lowest, which it also tried at 24 other places. Another learned potential climbed from 32 copies of the lowest tops. A second search began from a low pose of Ta(CH3)3(NH2)Cl2* that DFT had relaxed, and DFT also tried pulling that apart. DFT tried 4 of the lowest paths, and a lower one may exist. Moves between sites and conformers are taken to be faster than the step. One calculator jumped between all these structures, which is the likely cause of any warning on its trajectory's energy.", "known_errors": ["Against 15 barriers of small molecules on Ru, Rh, Ir and NiAl, derived from measurements (three are those of functionals that match molecular beams, one of them RPBE), the mean absolute error was 0.41 eV (46% of the mean size) in rev-vdW-DF2, 0.50 (55%) in r²SCAN+rVV10, 0.35 (39%) in optB88-vdW and 0.16 (18%) in RPBE. On average rev-vdW-DF2 put the 7 from the gas 0.56 eV (77%) too low, the 5 splittings on the surface 0.29 eV (31%) too low and the 3 recombinations 0.28 eV (22%) too high. In rev-vdW-DF2, 29 differences between them of over 0.2 eV (0.87 on average) were 58% off, and 86% had the right sign. So rev-vdW-DF2 missed our pass mark (0.2 eV and 25%, with differences under 50% off and 85% right in sign). RPBE met it. Trends between faces are barely tested. No measured case had a halogen, a precursor or a large ligand, or was on Mo or a silicide.", "In all 26 whole reactions that were checked against tabulated enthalpies (of metal halides, carbonyls and RuO₄), all four methods put the way from the gaseous precursor to the film too far uphill, by a mean 1.6 to 1.9 eV a molecule (47% to 57% of the mean size). Their spread doesn't show this error, and how it's shared among the steps is unknown.", "A random 162 steps were searched again on PET-MAD alone, about three times as hard and from another seed. In rev-vdW-DF2 its top was over 0.1 eV lower (about 14% of a typical barrier) in 24, and that much higher in 11. Only 10 of the lower ones were converged saddles that lead to the products, and those were at most 0.5 eV lower.", "As a test of the program alone, VASP made r²SCAN+rVV10 single points on the same structures for 1099 steps of smaller fragments without spin. Its barriers differed from our DFT code's by a mean 0.004 eV (0.6% of their mean size), and by at most 0.03."], "outcome": "The top is a saddle that was converged on DFT's forces, with a negative curvature along its mode. DFT relaxations from its two sides gave the structures before and after it. Those could stop at 0.05 eV/Å, so either may be a shelf and no true minimum.", "top_above_the_reactants_eV": {"r²SCAN+rVV10": 2.31, "optB88-vdW": 2.11, "RPBE": 2.12}, "reaction_energy_eV": {"rev-vdW-DF2": -1.26, "r²SCAN+rVV10": -1.39, "optB88-vdW": -1.21, "RPBE": -1.05, "range": "0.34 eV, 28% of their mean size (0.18 eV without RPBE)", "signs": "agree"}, "rates": {"about": "By transition-state theory, at kT/h over the highest in free energy of the top and the two sides, with no tunnelling, diffusion or count of equivalent paths. Where two fragments meet, a constant is per site, and is to be multiplied by both coverages. The adsorbate's atoms vibrate harmonically on a rigid slab, with imaginary modes and those under 50 cm⁻¹ raised to that, which understates the entropy of what is loosely bound.", "°C": [200, 300, 400], "forward": {"rev-vdW-DF2_zero_point_change_to_the_top_eV": -0.23, "rev-vdW-DF2_prefactor_over_the_top_at_300_°C_per_s": "1.6e+13", "log10_rate_constant_per_s": {"rev-vdW-DF2": [-6.8, -3.2, -0.7], "r²SCAN+rVV10": [-9.1, -5.1, -2.3], "optB88-vdW": [-7.0, -3.4, -0.8], "RPBE": [-7.1, -3.5, -0.9], "range": [2.3, 1.9, 1.6], "range_without_RPBE": [2.3, 1.9, 1.6]}}, "backward": {"rev-vdW-DF2_zero_point_change_to_the_top_eV": -0.13, "rev-vdW-DF2_prefactor_over_the_top_at_300_°C_per_s": "3.3e+13", "log10_rate_constant_per_s": {"rev-vdW-DF2": [-21.0, -14.9, -10.6], "r²SCAN+rVV10": [-24.6, -17.9, -13.1], "optB88-vdW": [-20.6, -14.5, -10.3], "RPBE": [-19.0, -13.3, -9.2], "range": [5.6, 4.6, 3.9], "range_without_RPBE": [4.0, 3.4, 2.8]}}}, "in_rev-vdW-DF2": {"apart": {"Ta(CH3)3(NH2)Cl2*": "Ta to 1 N and 3 Ta; C to 1 Ta; Cl to 1 Ta; N to 1 Ta", "Ta(CH3)3(NH)Cl2*": "Ta to 4 Ta; C to 1 Ta (×2); H to 1 Ta (×2); Cl to 1 Ta; N to 2 Ta", "H*": "H to 2 Ta"}, "along_the_path": {"before": {"eV_against_the_top_on_the_structures_mesh": -2.07, "parting_N16–H17_Å": 1.02, "bonded": "Ta to 1 N and 3 Ta; C to 1 Ta; Cl to 1 Ta; N to 1 Ta"}, "top": {"eV_against_the_top_on_the_structures_mesh": 0.0, "parting_N16–H17_Å": 1.54, "bonded": "Ta to 1 N and 3 Ta; C to 1 Ta; Cl to 1 Ta; N to 1 Ta; H to 2 Ta"}, "after": {"eV_against_the_top_on_the_structures_mesh": -2.32, "parting_N16–H17_Å": 2.38, "bonded": "Ta to 1 N and 2 Ta; C to 1 Ta; Cl to 1 Ta; N to 2 Ta; H to 2 Ta"}}, "at_the_top": {"bonds_to_the_slab_Å": {"Ta1–N(s)": [2.24], "Ta1–Ta(s)": [3.07, 3.22, 3.53], "C6–Ta(s)": [2.2], "Cl14–Ta(s)": [2.48], "N16–Ta(s)": [2.01], "H17–Ta(s)": [1.96, 2.12]}, "own_bonds_Å": {"Ta1–C2": 2.27, "Ta1–C10": 2.25, "Ta1–Cl14": 2.82, "Ta1–Cl15": 2.4, "Ta1–N16": 2.21}, "bader_charge_e": -1.27, "bader_charges_e": {"Ta1": 2.08, "C2": -0.32, "C6": -0.55, "C10": -0.33, "Cl14": -0.58, "Cl15": -0.57, "N16": -1.16}, "work_function_eV": {"clean": 4.28, "with_it": 5.4}, "d_band_centre_of_the_bonded_atoms_when_clean_eV": 0.9, "largest_move_of_a_slab_atom_Å": 0.3, "wavenumbers_cm-1": "1330i 37 60 77 94 109 117 130 146 154 200 221 237 262 267 281 300 316 340 347 375 411 435 467 505 544 547 608 634 705 720 730 739 848 1115 1171 1174 1325 1332 1347 1374 1384 1400 1415 2823 2827 2890 2902 2927 2944 2987 2992 3043 3303", "structure_Å": "Ta1 0.00 0.00 1.72; C2 1.51 -1.30 2.80; H3 1.04 -2.26 3.10; H4 1.87 -0.83 3.72; H5 2.37 -1.53 2.16; C6 -1.13 -2.59 1.70; H7 -1.05 -2.03 2.65; H8 -2.17 -2.95 1.69; H9 -0.43 -3.45 1.82; C10 1.89 1.19 1.99; H11 2.76 0.59 1.67; H12 2.02 1.40 3.07; H13 1.91 2.17 1.48; Cl14 -2.82 -0.14 1.78; Cl15 -0.64 0.30 4.01; N16 -0.65 2.10 1.55; H17 -1.85 1.59 0.73; H18 -0.70 2.64 2.43; Ta(s) 0.51 0.31 -1.29; Ta(s) -0.76 -2.26 -0.44; Ta(s) -0.72 2.77 -0.35; N(s) 0.93 -1.21 0.08; Ta(s) -2.86 0.34 -0.66"}}, "doubts": ["Some of these results are doubtful; see the notes after them."], "notes_on_the_results": {"doubts": ["Ta(CH3)3(NH2)Cl2* has a pose 0.47 eV lower in rev-vdW-DF2 that counts as broken, though its Ta–Cl distance is only 3.26 Å, so its energy depends on where a bond is taken to end."]}, "run_times": ["a search for a fragment's poses with the learned potential PET-MAD (114 atoms): 1,535 s on 16 vCPUs (AMD EPYC).", "a search for a step's saddles with the learned potential PET-MAD, 2 runs (114 atoms): 3,588 to 5,183 s each on 16 vCPUs (Intel Xeon).", "rev-vdW-DF2 search for a saddle and its ends in our DFT code, with the learned potential PET-MAD choosing the steps, 3 runs (114 atoms): 1,686 to 28,001 s each on 16 vCPUs (Intel Xeon).", "rev-vdW-DF2 relaxation of a slab in our DFT code (96 atoms): 72 s on 16 vCPUs (AMD EPYC).", "rev-vdW-DF2 single point on a slab in our DFT code, with a search for lower electronic states, 3 runs (96 to 114 atoms): 88 to 915 s each on 16 vCPUs (AMD EPYC, Intel Xeon).", "r²SCAN+rVV10 single point on a slab in our DFT code, with a search for lower electronic states, 2 runs (96 to 114 atoms): 262 to 280 s each on 16 vCPUs (AMD EPYC).", "optB88-vdW single point on a slab in our DFT code, with a search for lower electronic states, 2 runs (96 to 114 atoms): 127 to 169 s each on 16 vCPUs (Intel Xeon).", "RPBE single point on a slab in our DFT code, with a search for lower electronic states, 2 runs (96 to 114 atoms): 103 to 153 s each on 16 vCPUs (Intel Xeon).", "searches for saddles and their ends with a learned potential, and not DFT (114 atoms): 34 s on one shared H100.", "rev-vdW-DF2 force constants of an adsorbate by finite differences in our DFT code, 3 runs (114 atoms): 2,438 to 3,429 s each on 16 vCPUs (Intel Xeon)."]}